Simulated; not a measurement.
{"formula": "La2V2N5", "space_group": "C2/m", "property": "optical response and colour of a metal", "method": {"name": "r²SCAN", "program": "dft", "known_error": "In our tests on 21 metals, its reflectance near 633 nm missed the measured one by 4 percentage points in the median, but by 19 to 28 in copper, TiN and AuAl₂, and in an earlier test by 38 in VN."}, "notes": ["The spectrum is that of independent particles, without local fields or spin–orbit coupling. The free electrons' damping isn't calculated, but taken as 0.1 eV. The transitions between bands are smeared by 0.1 eV, and their lifetimes, which would smooth peaks and dips, are left out.", "A reflectance is a flat surface's at normal incidence, and the colour is that of its mirror reflection in daylight. They and ε are means over polarisations. The film is free-standing and has that mean ε, and the sunlight is AM1.5G. The sphere is far smaller than the wavelength, and a value for a range is a mean over photon energy.", "r²SCAN misplaces the f levels of La, so the transitions from or to them are unreliable.", "The lowest plasmon is taken as the first energy at which ε₁ rises through zero with an ε₂ under 2, or under 5 if that zero is sharp. The strongest peak of energy loss can lie far higher. Over 8 eV ε₁ often grazes zero, so the plasmon can be many eV wide, and another zero could have counted. Its energy hasn't been tested against measurement."], "structure": {"cell": {"a": 10.923, "b": 4.016, "c": 5.833, "beta": 108.75}, "sites": [["La", "4i", 0.4039, 0, 0.6887], ["V", "4i", 0.1619, 0, 0.8924], ["N", "2a", 0, 0, 0], ["N", "4i", 0.1563, 0, 0.5935], ["N", "4i", 0.3403, 0, 0.0595]], "relaxed_in": "r²SCAN", "starting_structure": "a calculated one from the Alexandria database"}, "values": {"unscreened_plasma_energy_of_free_electrons_eV": 2.24, "least_unscreened_plasma_energy_over_polarisations_eV": 1.26, "polarisation_of_plasmon_and_onset": "in the direction in which the crystal conducts best", "lowest_plasmon_eV": 12.66, "interband_onset_eV": 0.5, "reflectance_percent": {"450 nm": 36, "550 nm": 31, "633 nm": 28, "650 nm": 27}, "permittivity_at_633_nm": {"ε1": 9.5, "ε2": 3.5}, "interband_ε2": {"0.5 eV": 1.1, "0.75 eV": 6.6, "1 eV": 6.4, "1.25 eV": 4.6, "1.5 eV": 3.7, "2 eV": 3.5, "3 eV": 8.9, "5 eV": 8.5}, "colour_CIELAB": {"L*": 62, "a*": -2, "b*": -7, "C*": 7}, "sunlight_absorbed_by_an_opaque_piece_percent": 69, "daylight_through_a_10_nm_film_percent": 55, "width_of_hyperbolic_range_eV": 0.17, "absorption_of_a_small_sphere_in_water_um2_per_um3": {"400 to 700 nm": 7.7, "700 to 1350 nm": 5.8}, "mean_interband_ε2_from_800_to_2500_nm": 5.0}, "ground_state": {"method": "r²SCAN", "program": "dft", "energy_above_hull_meV_per_atom": 70, "magnetic_order": "none"}, "notes_on_the_results": {"notes": ["The free electrons' plasma energy is 2.24 eV (2.8 along b, 2.4 along a and 1.3 perpendicular to the ab plane). The plasmon is given for light polarised in the direction in which the crystal conducts best. That polarisation's ε₁ first rises through zero at 0.63 eV, but with an ε₂ of 8.0 that is too damped to count as a plasmon. The lowest zero that is sharp, or has little loss, is the plasmon at 12.66 eV.", "Up to 8 eV, the mean ε₂ of the transitions between bands has local peaks of 7.7 at 0.9 eV, 9.4 at 3.3 eV and 8.9 at 5.7 eV. For light polarised in the direction in which the crystal conducts best, the ε₂ of the transitions between bands first reaches 1 at 0.50 eV. A clear window, in which it stays under 1 just above the plasmon, is looked for only where the plasmon lies under 5 eV.", "At 633 nm, depending on the polarisation, the reflectance runs from 24 to 32%, a contrast of 8 points.", "Between 0.5 and 5 eV, a small sphere of it in water absorbs with its most prominent peak at 1.12 eV, where its cross-section for each volume is 6.4 μm² per μm³ and ε is 2.3 + 6.9i for the polarisation that absorbs most. By 5 eV that cross-section has risen further, to 34. The sphere's plasmon needs ε₁ near −3.5 and a small ε₂.", "From 0.38 eV to 0.55 eV the crystal is hyperbolic: ε₁ is negative for one polarisation and positive for another, and in both larger in size than ε₂. The loss matters least at 0.43 eV, where ε is −24 + 9.7i along b and 5.9 + 2.3i perpendicular to the ab plane. Its lower end is set by the positive ε₁, and just beyond it ε is 2.8 + 3.0i perpendicular to the ab plane. Its upper end is set by the negative ε₁, and just beyond it ε is −5.8 + 6.7i along b."]}, "run_times": {"this_property": ["r²SCAN single point with independent-particle optics (9 atoms, 512 k-points, 256-point k-mesh for the optics, 110 bands, k·p interpolation between the k-points): 2.8 min on 4 vCPUs (Intel Xeon)."]}}